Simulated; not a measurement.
{"formula": "Mg2PN3", "space_group": "Cmc2_1", "property": "spontaneous polarisation and its reversal", "method": {"name": "r²SCAN, by the Berry phase along a path from a relaxed non-polar structure, at 0 K", "program": "The DFT code, with our own scripts for that structure, the path, the branch and the barrier", "known_error": "No measurement tests this route's polarisation, but those of 22 ferroelectric phases were typically 28% from the measured ones in our tests."}, "notes": ["The polarisation by this route is the change from the reference, a non-polar structure halfway to the reversed crystal, on the one branch that the Berry phase follows over 7 points of a path from there to the crystal, which are interpolated and not relaxed. It is the charge that this route carries, and one that moves other atoms, or turns whole molecules, can give another size or the opposite sign.", "The reference was relaxed with its symmetry held, and is given with its own axes, origin and order of sites.", "The shifts of the crystal's sites run from the reference to the crystal, and are measured from the mean of the N atoms.", "The reference is the top of the path. Another route could be easier.", "The ideal field comes from the path's steepest slope of the energy against the polarisation, with the whole crystal turning over at once. Real crystals switch at far lower fields, by moving the walls between domains, if they don't break down first.", "The remaining notes are on the crystal's structure and ground state.", "The gap in r²SCAN is typically 20 to 30% too narrow, by our tests."], "caution": "Some of these results are doubtful; see the notes after them.", "structure": {"cell": {"a": 9.724, "b": 5.653, "c": 4.707}, "sites": [["Mg", "8b", 0.1633, 0.1662, 0], ["P", "4a", 0, 0.338, 0.4778], ["N", "4a", 0, 0.3901, 0.1233], ["N", "8b", 0.1405, 0.1969, 0.5496]], "relaxed_in": "r²SCAN", "starting_structure": "a calculated one from the Materials Project"}, "values": {"spontaneous_polarisation_μC_per_cm2": null, "switching_barrier_upper_bound_meV_per_atom": 204, "polar_well_depth_upper_bound_meV_per_atom": 204, "ideal_switching_field_upper_bound_MV_per_cm": 55.8, "polarisation_by_this_route_μC_per_cm2": 91.0, "its_components_along_the_axes_μC_per_cm2": {"c": -91.0}, "quanta_between_branches_μC_per_cm2": {"c": 58.3}, "shifts_along_the_polarisation_Å": {"Mg": 0.35, "P": 0.45, "N1": -0.23, "N2": 0.12}, "reference_band_gap_eV": 2.74, "reference_energy_above_the_crystal_meV_per_atom": 204, "reference_structure": {"space_group": "Cmcm", "cell": {"a": 9.869, "b": 5.767, "c": 4.469}, "sites": [["Mg", "8g", 0.1634, 0.1685, 0.25], ["P", "4c", 0, 0.6659, 0.25], ["N", "4c", 0, 0.385, 0.25], ["N", "8g", 0.1411, 0.8068, 0.25]]}}, "ground_state": {"method": "r²SCAN", "program": "dft", "energy_above_hull_meV_per_atom": 0, "magnetic_order": "none"}, "notes_on_the_results": {"notes": ["The polarisation is given as this route's and not as the crystal's, since the route breaks covalent bonds of N and P, and so doesn't show that a field could reverse the crystal.", "The path has a gap at every point that was calculated."]}, "run_times": {"this_property": ["r²SCAN relaxation (12 atoms, 72 k-points, 9 steps): 20 s on 4 vCPUs (AMD EPYC).", "r²SCAN single point (12 atoms, 300 k-points): 5 s on 4 vCPUs (AMD EPYC).", "r²SCAN single point with band energies, 2 runs (12 atoms, 80 k-points): 6 s (bands at 14 k-points) and 7 s (bands at 115 k-points) on 4 vCPUs (AMD EPYC).", "r²SCAN single point with Berry-phase polarisation, 7 runs (12 atoms, 150 k-points): 10 to 29 s each on 4 vCPUs (AMD EPYC), summing to 2.0 min.", "Together these used 10 vCPU-minutes."]}}